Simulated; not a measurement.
{"formula": "HSO3F", "space_group": "P2_12_12_1", "property": "orbital make-up of the electronic states", "method": {"name": "r²SCAN+rVV10, with Löwdin's projections of the states", "program": "our DFT code", "known_error": "In our tests on 61 crystals, our DFT code and VASP agreed within 0.05 eV on a centre and 1 point on a share nine times in ten, but another choice of orbitals often changes a share by 10 to 60% of itself, and typically moves a centre by 0.1 eV, or by 0.3 for an early metal's d and 0.7 for a metal's p."}, "notes": ["Our DFT code projects the states on free atoms' orbitals, made orthogonal by Löwdin's method, and our own script averages over energy, so counts and shares are approximate.", "A shell's centre is the mean energy of the middle 80% of its filled states, over all its element's atoms, and its marks are the means around their 10% and 90% points. Its count includes its share of the bonds, so a formally empty shell has one too.", "Energies are from the valence-band top, and states are counted down to −12 eV. A shell may have gaps between its marks, so its centre is a mean and needn't be a level. Weight in a distant band can pull a mark far out, and the centre too.", "The shares of the highest filled and the lowest empty state are means over any states that are degenerate with them. Those within 0.3 eV can differ, since a flatter band nearby can outweigh that state.", "The remaining notes are on the crystal's structure and ground state.", "In a crystal of molecules, the gap in r²SCAN+rVV10 was typically 35 to 45% narrower than by G₀W₀ in our tests."], "caution": "Some of these results are doubtful; see the notes after them.", "structure": {"cell": {"a": 4.711, "b": 6.502, "c": 9.27}, "sites": [["H", "4a", 0.2068, 0.0633, 0.2979], ["S", "4a", 0.1614, 0.026, 0.5894], ["O", "4a", 0.2102, 0.9408, 0.4494], ["O", "4a", 0.2192, 0.1263, 0.1989], ["O", "4a", 0.2306, 0.2334, 0.6208], ["F", "4a", 0.1624, 0.5028, 0.8823]], "relaxed_in": "r²SCAN+rVV10", "starting_structure": "a measured one from the Crystallography Open Database"}, "values": {"filled_shells": {"H 1s": {"electrons_per_atom": 0.4, "centre_eV": -8.17, "lower_mark_eV": -10.2, "upper_mark_eV": -3.9}, "S 3p": {"electrons_per_atom": 1.3, "centre_eV": -5.96, "lower_mark_eV": -8.7, "upper_mark_eV": -2.3}, "O 2p": {"electrons_per_atom": 4.8, "centre_eV": -2.47, "lower_mark_eV": -6.9, "upper_mark_eV": -0.3}, "F 2p": {"electrons_per_atom": 5.4, "centre_eV": -4.39, "lower_mark_eV": -8.3, "upper_mark_eV": -1.7}}, "shares_within_0.3_eV_of_the_valence_band_top_percent": {"O 2p": 94, "F 2p": 3, "S 3p": 1, "the rest": 2}, "shares_within_0.3_eV_of_the_conduction_band_bottom_percent": {"H 1s": 23, "O 2p": 13, "F 2p": 6, "S 3p": 1, "the rest": 58}, "shares_of_the_highest_filled_state_percent": {"O 2p": 97, "S 3p": 1, "the rest": 2}, "shares_of_the_lowest_empty_state_percent": {"H 1s": 24, "O 2p": 12, "F 2p": 5, "S 3p": 1, "the rest": 58}}, "ground_state": {"method": "r²SCAN+rVV10", "program": "our DFT code", "energy_above_hull_meV_per_atom": 0, "magnetic_order": "none"}, "notes_on_the_results": {"notes": ["What a shell has below the lowest energy that is counted, as in the 2s bands of N, O and F, is left out, so its count can be short. That limit may run through a band here, so the marks and centres of H 1s may depend on it.", "The rest of the states lies in shells that aren't named, such as most elements' outer s, or in no orbital, as between the atoms. At the conduction-band bottom it is so large that the named shells are a poor description.", "The remaining notes are on the crystal's structure and ground state.", "Its volume ends 7% smaller than in the measured structure from which it began. The calculation leaves out thermal and zero-point expansion."]}, "run_times": {"this_property": ["Our DFT code, r²SCAN+rVV10 single point with density of states (24 atoms, 72 k-points, 648-point k-mesh for the density of states): 31 s on 16 vCPUs (AMD EPYC)."]}}